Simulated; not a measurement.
{"formula": "Y3Ga3Al2", "space_group": "Cmcm", "property": "electric field gradients and quadrupole couplings", "method": {"name": "r²SCAN", "program": "dft", "known_error": "These runs use the DFT code's usual PAW data, as the ground state did."}, "notes": ["The gradients are for atoms at rest. Vzz is the tensor's principal value of largest size. A coupling is the size of eQVzz/h, for the isotope's tabulated quadrupole moment Q (Stone, IAEA, INDC(NDS)-0833, 2021). A site's number counts its element's sites in the structure's order.", "The gradients are those of the magnetic state, whose order, uneven filling of the orbitals or slight distortion can give a site a gradient or an asymmetry that the structure's symmetry forbids. Where it makes a site's atoms differ, the largest is given. An NQR line leaves out the hyperfine field of that order, which would split it."], "caution": "Some of these results are doubtful; see the notes after them.", "structure": {"cell": {"a": 4.298, "b": 10.946, "c": 14.471}, "sites": [["Y", "4c", 0, 0.1411, 0.25], ["Y", "8f", 0, 0.4268, 0.1147], ["Ga", "4c", 0, 0.8502, 0.25], ["Ga", "8f", 0, 0.1104, 0.0406], ["Al", "8f", 0, 0.2809, 0.5956]], "relaxed_in": "r²SCAN", "starting_structure": "a calculated one from the Alexandria database"}, "values": {"sites": {"Y1": {"Vzz_1e21_V_per_m2": 3.8, "asymmetry": 0.01}, "Y2": {"Vzz_1e21_V_per_m2": 3.58, "asymmetry": 0.56}, "Ga1": {"Vzz_1e21_V_per_m2": -5.57, "asymmetry": 0.63, "isotope": "69Ga", "quadrupole_coupling_size_MHz": 23.0, "highest_NQR_line_MHz": 12.2}, "Ga2": {"Vzz_1e21_V_per_m2": 5.36, "asymmetry": 0.32, "isotope": "69Ga", "quadrupole_coupling_size_MHz": 22.2, "highest_NQR_line_MHz": 11.3}, "Al": {"Vzz_1e21_V_per_m2": 1.07, "asymmetry": 0.61, "Vzz_axis": "at 76° to its shortest bond (to Ga)", "isotope": "27Al", "quadrupole_coupling_size_MHz": 3.8, "highest_NQR_line_MHz": 1.07}}}, "ground_state": {"method": "r²SCAN", "program": "dft", "energy_above_hull_meV_per_atom": 24, "magnetic_order": "ferromagnetic", "kind_of_order_is_decided_in_this_method": false}, "notes_on_the_results": {"notes": ["By Löwdin's projections in the DFT code, Al's p orbital along the axis of Vzz holds 0.70 electrons, and the two across it 0.75 each on average. These counts move charge from anions to cations, so they compare only between sites with like neighbours, and to about 0.03 electron. In our tests an imbalance of under 0.2 electron followed the gradient poorly.", "At Y1, Y2, Ga1 and Ga2, a coarser mesh of k-points may change the gradient by up to a quarter, or by 0.04 × 10²¹ V/m² where it is small.", "The remaining notes are on the crystal's structure and ground state.", "The magnetic order is undecided, since the lowest states are too close to rank with confidence. DFT often gives a metal weak moments that the real one lacks, so this one's may not be real."]}, "run_times": {"this_property": ["r²SCAN single point with electric field gradients (16 atoms, 648 k-points, spin-polarised): 2.5 min on 16 vCPUs (Intel Xeon).", "r²SCAN single point with electric field gradients on a coarser k-mesh as a check (16 atoms, 288 k-points, spin-polarised): 6.3 min on 4 vCPUs (Intel Xeon).", "r²SCAN single point, 2 runs (16 atoms, 300 k-points, spin-polarised): 65 to 75 s each on 16 vCPUs (AMD EPYC).", "Together these used 1.7 vCPU-hours."]}}